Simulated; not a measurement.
{"formula": "AgBiP2Se6", "space_group": "R-3", "property": "relaxed structure and ground state", "method": {"name": "r²SCAN+D3", "program": "dft", "in_general": "The crystal is relaxed with density functional theory in a plane-wave PAW code, using r²SCAN+D3, with spin. That is r²SCAN, a meta-GGA functional, with the D3(BJ) correction for dispersion forces. DFT starts from a learned potential's guess (PET-MAD or PET-OMat) where that lies near the starting structure, and from the starting structure too where the guess goes far. A few collinear magnetic orders are tried wherever a moment survives, and the relaxation keeps the starting symmetry unless such an order lowers it. All this is at 0 K, for perfectly ordered crystals, without zero-point energy, spin–orbit coupling or a Hubbard U. D3 adds an attraction between pairs of atoms, whose strength goes by their elements and their numbers of neighbours. It is used with Becke–Johnson damping and without its three-body term. D4 has one, but its pair terms differ too, since they depend on charges and have other fitted numbers. In the binding between layers, chains or molecules, that difference outweighed the triples in about half of 38 crystals that we compared. For some elements the pairs' strength can change abruptly with the number of neighbours, which put steps of up to 75 meV per atom in the energies of their measured crystals as we scaled the cells. Such steps turned up with Cr, Mn, Fe, Co, Ni, Ge, Mo, Tc, Ru, Pd, In, Sn, W, Re, Tl and Pb, though seldom with some of them.", "caveats": ["Spin–orbit coupling, which is left out, may narrow or close this gap. In our tests on 266 insulators with bismuth, pooled over methods from PBE and r²SCAN to hybrids and G₀W₀, it took 0.45 eV off the gap in the median, and up to 1.7."]}, "structure": {"cell": {"a": 6.662, "c": 39.984}, "sites": [["Ag", "6c", 0, 0, 0.0932], ["Bi", "6c", 0, 0, 0.4126], ["P", "6c", 0, 0, 0.2223], ["P", "6c", 0, 0, 0.2789], ["Se", "18f", 0.0003, 0.374, 0.6274], ["Se", "18f", 0.0115, 0.6474, 0.8716]], "relaxed_in": "r²SCAN+D3", "starting_structure": "a measured one from the Crystallography Open Database", "before_relaxation": {"space_group": "R-3", "cell": {"a": 6.652, "c": 39.615}, "sites": [["Ag", "6c", 0, 0, 0.0944], ["Bi", "6c", 0, 0, 0.412], ["P", "6c", 0, 0, 0.2221], ["P", "6c", 0, 0, 0.279], ["Se", "18f", 0.0012, 0.3761, 0.6278], ["Se", "18f", 0.0098, 0.6437, 0.8712]]}}, "values": {"volume_Å3_per_atom": 25.61, "density_g_per_cm3": 5.53, "formation_energy_eV_per_atom": -0.241, "band_gap_eV": 1.67, "least_direct_gap_eV": 1.7, "magnetic_order": "none"}, "measured": ["Measured at an unlisted temperature: a = 6.652 Å and c = 39.615 Å (Gave et al., Inorganic Chemistry, 2005; COD 4327327). The relaxed volume is 1.2% larger. In the measured cell, the relaxed fractional coordinates put every atom within 0.05 Å of its measured place."], "notes_on_the_results": {"notes": ["Relaxed AgBiP₂Se₆: space group R-3, 20 atoms in the primitive cell, 25.61 Å³ per atom, 5.53 g/cm³", "Neighbours: Ag has 6 Se (3 at 2.77 and 3 at 3.01 Å) [AgSe₆ octahedron, angles 74 to 98°]. Bi has 6 Se (3 at 2.95 and 3 at 2.96 Å) [BiSe₆ octahedron, angles 80 to 95°]. P1 has 3 Se at 2.20 Å and 1 P at 2.27 Å. P2 has 3 Se at 2.19 Å and 1 P at 2.27 Å. Se1 has 1 P at 2.19 Å, 1 Bi at 2.96 Å and 1 Ag at 3.01 Å. Se2 has 1 P at 2.20 Å, 1 Ag at 2.77 Å and 1 Bi at 2.95 Å. The shortest Ag–Bi distance is 3.89 Å.", "The strongest bonds, judged by their lengths, form layers, and the shortest contact between those is Se–Se at 3.77 Å.", "DFT ends in this structure both from the starting structure and from a learned potential's guess.", "Formation energy: −0.241 eV per atom, from fcc Ag (space group Fm-3m), rhombohedral Bi (space group R-3m), black P (space group Cmce; measured enthalpies usually start from red P or else from white P, which lies higher) and trigonal Se (space group P3_121).", "Magnetism: no moments survive from a start with parallel spins.", "Band gap (r²SCAN+D3): 1.67 eV, indirect, from a point near k = (0.18, −0.02, 0.03) to Γ. At their nearest, the two edges' k-points lie 0.19 Å⁻¹ apart. The least direct gap is 1.70 eV, at Γ. Spin–orbit coupling, which is left out, may narrow or close this gap. In our tests on 266 insulators with bismuth, pooled over methods from PBE and r²SCAN to hybrids and G₀W₀, it took 0.45 eV off the gap in the median, and up to 1.7. Here k is in the reciprocal axes of the conventional cell."]}, "run_times": {"this_calculation": ["r²SCAN+D3 single point, 2 runs (20 atoms, 25 k-points, spin-polarised): 15 s each on 4 vCPUs (AMD EPYC).", "r²SCAN+D3 relaxation, 4 runs (20 atoms): from 7 s (16 k-points, 5 steps) to 53 s (25 k-points, 9 steps) on 16 vCPUs, summing to 84 s.", "r²SCAN+D3 single point with band energies, 3 runs (20 atoms, 25 k-points): from 9 s (bands at 25 k-points) to 24 s (bands at 30 k-points) on 16 vCPUs (Intel Xeon), summing to 45 s.", "s-dftd3, D3 dispersion energies at several volumes (20 atoms): 2 s on 4 vCPUs (AMD EPYC).", "Together these used 37 vCPU-minutes."]}}